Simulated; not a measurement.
{"fragment": "(CH3)2NNH2", "formula": "C2H8N2", "covered_by": "CH2CHCHCH2*, 2 in the cell, or 2.0 a nm²", "face": "Ru(0001)", "about": "Part of a network of reactions for the thermal atomic layer deposition of Ru on itself. The slab was cut from the crystal at rev-vdW-DF2's lattice (a = 2.711, c = 4.276 Å), and is 6.4 Å thick, with its lowest 50% of atoms held. In rev-vdW-DF2's tests of this slab with Cl, CO and an adatom, a finer k-mesh than the energies' moved an energy of adsorption by up to 0.01 eV (0.5%), a wider cell (where the site was the same) by 0.01 eV (0.6%), and more held layers by 0.07 eV (3.3%), where the percentages are of those energies' mean size.", "method": "Plane-wave PAW DFT in our DFT code. rev-vdW-DF2 made the structures and vibrations, from starts that learned potentials proposed, and r²SCAN+rVV10, optB88-vdW and RPBE are single points on those structures. optB88-vdW is close kin to rev-vdW-DF2, so their agreement shows little. RPBE has no dispersion, so it binds large fragments too weakly, to the slab and to each other. A star marks what is adsorbed. Energies are electronic, with no zero-point energy unless they say so. PET-MAD ran with D3 dispersion. The slab is Ru64, with its lowest 32 atoms held, in a cell of 1.02 nm² by 25 Å, with a dipole correction. Its k-mesh is 2×2 shifted for structures and 3×3 shifted for energies, which are extrapolated from a Gaussian smearing of 0.2 eV. Each energy had a search for lower electronic states. rev-vdW-DF2's also tested for a magnet, and the other methods have spin only where it found one. In a bond or a structure the slab's atoms are marked (s) and the layer's (l), and z is from the slab's highest atom under the layer alone. Atoms count as bonded within 1.22 times the sum of their covalent radii plus 0.1 Å, and hollows of different stacking aren't told apart. Wavenumbers are with the slab held still, so by the reduced mass the stretch of a bond to one of its atoms is too low, by up to about half where that atom is much the lighter. The layer is held still too, so the stretch of a heavy atom's bond to one of its light atoms can be several times too low. The layer's copies are spectators, and whatever the equation names is added to them. Every structure has that same count, which stay whole on the slab but are arranged anew, and its energy is taken against the layer alone, as its own search arranged it, which needn't be the lowest way. What is added can squeeze the spectators into the rest of a small cell, which can cost more than on a wide face at this coverage. Only a metal atom that is added, bare or in a complex, may bond to spectators, and not if one of its ligands is their like. Any other bond to one counts as another species, and so as another step. Whether such a layer would form, or last at a process's temperature, isn't tested here.", "the_layer_alone_in_rev-vdW-DF2": {"copies_by_their_bonds": {"C to 1 Ru (×2); C to 2 Ru; C to 3 Ru": 2}}, "known_errors": ["Against 9 binding energies of H, O and small molecules on Ru, Rh and Ir, derived from measurements, the mean absolute error was 0.33 eV (29% of the mean size) in rev-vdW-DF2, 0.49 (43%) in r²SCAN+rVV10, 0.33 (29%) in optB88-vdW and 0.29 (25%) in RPBE. In rev-vdW-DF2, all of them were too strong. RPBE's error is mostly that of NH₃ and two alkanes, which it binds too weakly or not at all. In rev-vdW-DF2, 7 differences between them of over 0.2 eV (0.61 on average) were 25% off, and 100% had the right sign. So rev-vdW-DF2 missed our pass mark (0.2 eV and 25%, with differences under 50% off and 85% right in sign). Trends between faces are barely tested. No measured case had a halogen, a precursor or a large ligand, or was on Mo or a compound.", "That check is of clean faces. Among spectators only two values were checked, water's binding among O on Ru and CO's barrier to burning among O on Rh (with 0.44 of a layer, against the measured 0.5), and the mean absolute error was 0.18 eV (20% of the mean size) in rev-vdW-DF2, 0.33 (37%) in r²SCAN+rVV10, 0.18 (21%) in optB88-vdW and 0.27 (30%) in RPBE. These are too few for a pass.", "A lower arrangement may exist. A fragment that is no step's reactant has seldom had such a start.", "Of 161 random states and tops on covered faces, a search twice as long from another seed found one lower by over 0.1 eV for 29 (18%), by 1.12 eV at most, and only a higher one for 25. It found one for 1 of the 2 that had none.", "In 14 random cases with no spin in the narrower cells, VASP's r²SCAN+rVV10 gave the saddles' heights over their two ends within 0.008 eV of this program's on average (1.0% of their mean size), and 0.04 eV at worst."], "search": "The learned potential PET-MAD relaxed 72 starts, and then 32 changes to the lowest. Another learned potential relaxed the lowest again. DFT relaxed 5 of the proposed structures.", "reaction": "(CH3)2NNH2(g) → (CH3)2NNH2*", "its_energy_eV": {"covered": {"rev-vdW-DF2": -1.2, "r²SCAN+rVV10": -1.35, "optB88-vdW": -1.3, "RPBE": 0.23, "range": "1.58 eV, 155% of their mean size (0.15 eV without RPBE)", "signs": "differ, but only by RPBE's"}, "clean": {"rev-vdW-DF2": -1.81, "r²SCAN+rVV10": -2.06, "optB88-vdW": -1.81, "RPBE": -0.49}}, "rise_from_the_clean_face_eV": {"rev-vdW-DF2": 0.61, "r²SCAN+rVV10": 0.72, "optB88-vdW": 0.5, "RPBE": 0.72, "range": "0.22 eV, 35% of their mean size (0.22 eV without RPBE)", "signs": "agree"}, "in_rev-vdW-DF2": {"bonded": "N to 1 Ru (×2)", "bonded_on_the_clean_face": "N to 1 Ru (×2)", "bonds_to_the_slab_Å": {"N5–Ru(s)": [2.37], "N10–Ru(s)": [2.2]}, "own_bonds_Å": {"C1–N5": 1.48, "N5–C6": 1.47, "N5–N10": 1.48}, "bader_charge_e": 0.1, "bader_charges_e": {"C1": 0.28, "N5": -0.64, "C6": 0.29, "N10": -0.69}, "work_function_eV": {"the_layer_alone": 3.98, "with_it": 3.07}, "wavenumbers_cm-1": "78 97 112 174 200 275 288 354 394 431 497 523 759 916 987 1035 1067 1094 1152 1195 1289 1364 1383 1394 1404 1419 1439 1527 2848 2877 2914 2961 3018 3022 3202 3295", "to_the_nearest_spectators_Å": ["H7–H(l) 2.13", "H11–H(l) 2.51"], "structure_Å": "C1 0.00 0.00 3.16; H2 -0.21 -0.42 4.16; H3 0.70 0.84 3.25; H4 -0.92 0.36 2.68; N5 0.62 -1.01 2.29; C6 1.84 -1.53 2.93; H7 2.25 -2.35 2.31; H8 2.58 -0.73 2.96; H9 1.62 -1.90 3.95; N10 -0.31 -2.15 2.10; H11 -0.11 -2.88 2.81; H12 -1.26 -1.80 2.25; Ru(s) 0.93 -0.38 0.02; Ru(s) -0.42 -2.69 -0.03; H(l) 3.60 -3.97 2.59; H(l) 0.57 -5.17 2.05"}, "run_times": ["a search for a fragment's layers with the learned potential PET-MAD (124 atoms): 1,649 s on 16 vCPUs (AMD EPYC).", "anneals by molecular dynamics, and relaxations with a learned potential, and not DFT (84 atoms): 85 s on one shared H100.", "relaxations with a learned potential, and not DFT, 2 runs (84 to 96 atoms): 1 s each on one shared H100.", "rev-vdW-DF2 relaxation of a slab in our DFT code, 9 runs (84 to 96 atoms): 66 to 422 s each on 16 vCPUs (AMD EPYC, Intel Xeon).", "rev-vdW-DF2 single point on a slab in our DFT code, with a search for lower electronic states, 3 runs (84 to 96 atoms): 29 to 353 s each on 16 vCPUs (AMD EPYC, Intel Xeon).", "a search for a fragment's poses with the learned potential PET-MAD (76 atoms): 376 s on 16 vCPUs (AMD EPYC).", "a search for a fragment's poses among spectators with the learned potential PET-MAD (96 atoms): 421 s on 16 vCPUs (Intel Xeon).", "r²SCAN+rVV10 single point on a slab in our DFT code, with a search for lower electronic states, 2 runs (84 to 96 atoms): 136 to 238 s each on 16 vCPUs (AMD EPYC).", "optB88-vdW single point on a slab in our DFT code, with a search for lower electronic states, 2 runs (84 to 96 atoms): 49 to 73 s each on 16 vCPUs (AMD EPYC).", "RPBE single point on a slab in our DFT code, with a search for lower electronic states, 2 runs (84 to 96 atoms): 37 to 71 s each on 16 vCPUs (AMD EPYC).", "rev-vdW-DF2 force constants of an adsorbate by finite differences in our DFT code, 2 runs (96 atoms): 617 to 1,200 s each on 16 vCPUs (AMD EPYC, Intel Xeon)."]}